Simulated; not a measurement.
{"formula": "ScRh2Sb", "space_group": "Fm-3m", "property": "Mössbauer parameters", "of": {"nucleus": "121Sb"}, "method": {"name": "r²SCAN", "program": "dft", "known_error": "In our tests its isomer shifts missed 16 measured ones by 0.5 mm/s on average, and its quadrupole couplings missed 83 measured ones of various elements, three of them Sb's, by 10% in the median."}, "notes": ["The parameters are for atoms at rest. Velocities are for the γ ray of 37.13 keV.", "The isomer shift is against InSb, from the density at the nucleus by a straight line that is fitted to the measured shifts of 16 sites. In our tests that line put InSb itself at +0.47 mm/s, and not at zero. How well it ranks similar crystals hasn't been tested.", "The values leave out spin–orbit coupling."], "caution": "The crystal's structure or ground state is in some doubt; see the notes after the results.", "values": {"sites": {"Sb": {"isomer_shift_mm_per_s": 3.17, "quadrupole_coupling_mm_per_s": 0}}}, "structure": {"cell": {"a": 6.417}, "sites": [["Sc", "4a", 0, 0, 0], ["Rh", "8c", 0.25, 0.25, 0.25], ["Sb", "4b", 0.5, 0.5, 0.5]], "relaxed_in": "r²SCAN", "starting_structure": "a calculated one from the Alexandria database"}, "ground_state": {"method": "r²SCAN", "program": "dft", "energy_above_hull_meV_per_atom": 66, "magnetic_order": "none"}, "notes_on_the_results": {"notes": ["By Löwdin's projections, Sb's valence shell holds 1.47 s and 3.50 p electrons. These counts move charge from anions to cations, so they compare only between sites with like neighbours, and to about 0.03 electron. In a few test crystals an s electron was worth about −19 mm/s of shift, and a p electron +1.", "The remaining notes are on the crystal's structure and ground state.", "Another structure of this formula, one from OQMD in space group I4/mmm, lies 41 meV per atom below the crystal."]}, "run_times": {"this_property": ["r²SCAN single point with electric field gradients, 2 runs (4 atoms): 13 s (18×18×18 k-mesh) and 32 s (25×25×25 k-mesh) on 4 vCPUs (Intel Xeon).", "r²SCAN single point (4 atoms, 15×15×15 k-mesh): 12 s on 4 vCPUs (Intel Xeon).", "Together these used 3.8 vCPU-minutes."]}}